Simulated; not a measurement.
{"property": "capture of carriers at a defect's level", "host": "4H-SiC", "formula": "SiC", "space_group": "P6_3mc", "defect": "Si on a site of C next to a vacancy of C", "symbol": "Si_C–v_C", "level": "(+2/+1)", "lies_on": "the quasi-cubic site of C and the quasi-cubic site of C", "series": ["Capture at the levels of Si_C–v_C in 4H-SiC", "Capture at the (+2/+1) level of Si_C in 4H-SiC, alone and with a neighbouring defect", "Capture at the (+2/+1) level of v_C in 4H-SiC, alone and with a neighbouring defect"], "method": "Every value is calculated by DFT, and not measured, in our plane-wave PAW DFT code. Each is under its method's name: the screened hybrid HSE06; DD-r²SCAN, which is r²SCAN with a share of 1/ε∞ = 0.151 of unscreened exact exchange; the middle-range hybrid HISS; or plain r²SCAN, whose gap is too narrow. The cell has 160 sites, on r²SCAN's lattice, with a shifted 2×2×2 k-mesh and smooth cutoffs centred on 390 eV (HSE06, DD-r²SCAN, HISS and r²SCAN). Each charge's start came from a search of many sites, shapes and spins in r²SCAN and HSE06, on an earlier build. HSE06 relaxed those starts. To find two states that a downhill path joins, one charge's structure is then given the other charge and relaxed. Each method relaxed both states at those spins, and followed each along the line through the minima, with closed shells kept unpolarised. Lower electronic states were searched for at both minima's structures, and not at the other points. The points take a looser SCF tolerance than the default, which moved a test's energy by under 0.2 meV. Where the carrier leaves its orbital on the defect, the difference of the two curves is extended as a straight line. Levels have Kumagai and Oba's correction (Phys. Rev. B 89, 195205), and count from that method's own band edges. The ions beyond the cell are added, as a second vibration that a point charge displaces, to the relaxation energies, Huang–Rhys factors, light, barriers and cross-sections. Cross-sections follow Alkauskas, Yan and Van de Walle (Phys. Rev. B 90, 075202), on each method's anharmonic curves. All take HSE06's electron–phonon coupling with the bands within 26 meV of the edge, uncorrected for the cell's charge, and a point charge's Sommerfeld factor at HSE06's harmonic mean mass. That analysis is by our own code. There is no spin–orbit coupling, dispersion term, vibrational entropy or narrowing of the gap by vibrations.", "lab_check": {"result": "This kind missed most of the marks that were set before it was compared with measurements. Only its levels passed. The figures are HSE06's, mostly for Si, Ge and GaN, and no gate oxide or silicon nitride was checked.", "levels": "Passed in HSE06 and DD-r²SCAN, and missed in the other two. 55 of 57 were found, and missed by 0.13 eV on average (10% of the gap), and by up to 0.67. DD-r²SCAN's missed by 0.13, HISS's by 0.18 and r²SCAN's by 0.28. Differences within a host missed by 0.14 eV, which is 90% of their mean size, though those over 0.2 eV had the right sign in 93% of pairs. The only three in oxides (Ga₂O₃ and ZnO) were all about 0.4 eV too shallow (34 to 71% of their depth). HSE06's gaps of GaN and AlN are 8% too narrow, and the other hybrids' 5 to 16% too wide. Oxides' gaps may be further off.", "relaxation_energies": "Missed. 20 were too large by 0.17 eV on average (53% of the measured mean), as an offset and not a factor, and the other hybrids' were larger still. In GaN about 0.07 eV of that comes from how the measured ones are defined. Changes within a host were good to 28%, and those over 0.1 eV had the right sign in 96% of pairs. Ten phonon energies were 37% too low, largely as they leave out the ions beyond the cell.", "light": "Missed. All 16 energies were too low, by 0.45 eV on average (17%; DD-r²SCAN's missed by 12% and HISS's by 11%) and by up to 1.3 in ZnO, though changes over 0.2 eV within a host all had the right sign. Ten widths in GaN were within 11% on average, but their order was unreliable.", "cross_sections": "Missed badly. 30 of 44 got a value. The 16 that release under three times their relaxation energy were off by a median factor of 10, and by up to 10⁵. The other 14 were off by a median factor of about 6,000, and by up to 10¹⁰ or more, nearly all too low, as were all 7 at attractive centres.", "barriers": "Missed. The cross-sections' own had a value for only 11, which missed by 0.02 eV on average, or as much as their size. Of the 16 classical barriers on the curves, 8 were under 0.1 eV, and the rest were 0.12 to 2.3 eV. So a high barrier or a small cross-section here doesn't show that the real capture is slow."}, "known_error": "A random sample, of 69 levels of 25 defects, was repeated in HSE06 in a cell about twice as large, at one k-point. In gaps over 2 eV the levels moved by 0.3% of the gap on average, the relaxation energies by 1.5% of their mean and the barriers by 5% of theirs. In narrower gaps those were 1.3%, 7% and 27%, the last mostly in a few cases. Cross-sections typically moved under twofold, but at worst by over 10⁵ (in Ge). By the later, fuller set of those repeats, about one in nine distances between the minima, and one in seven Huang–Rhys factors, moved by 10% or more. Searching 26 crossings in all coordinates changed their barriers by about 20% of their mean, and lowered 5 by over 0.1 eV. In a small cell, VASP's HSE06 repeated 172 sums of the two relaxation energies to 0.3% of their mean in the wider gaps, and to 0.5% in the narrower. In one more it ended in another electronic state, and was 55% higher. A barrier that rests on an extended curve is rough. Searching 61 defects again, with three times the random moves, found a lower state at 7 of their 183 stable charges (4%).", "definitions": "Q is the mass-weighted distance along the straight line from the higher charge's minimum (x = 0) to the lower's (x = 1). A charge's relaxation energy is its energy at the other's structure above its own minimum. Its phonon energy is from the cell's curvature along Q about that minimum, and its Huang–Rhys factor counts the phonons in its relaxation. A barrier on the curves is the least classical energy at which the two states meet, with the carrier at its band's edge. Tunnelling or a crossing off the line can make a real activation energy far lower, and a repulsive centre's field adds to it. Marcus's is (released − λ)²/4λ, for the mean relaxation energy λ, where the two are within twofold. A capture is inverted if it releases more than the final charge's relaxation energy. Light's energies are vertical ones, between the level and that band's edge. They're given where they lie in the gap and both charges keep the carrier on the defect, and don't show that it glows. A width is at half height, for a Gaussian. It takes one vibration along the line for all those in the cell, and so is narrower than they would give wherever soft and stiff ones both take part. A cross-section is for direct capture by many phonons alone, into one final structure, and is the coefficient over √(3kT/m), with the density-of-states mass. It leaves out capture through excited or hydrogen-like states, other vibrations, Auger capture and light, so a real one can be far larger. The carrier is taken to be in its band, though many oxides trap holes by themselves. A host's atom between the sites, with an empty site beside it, has sometimes just swung aside by about 1 Å, with its bonds whole. A small v is a vacancy.", "band_gap_eV": {"HSE06": 3.14, "DD-r²SCAN": 3.5, "HISS": 3.68, "r²SCAN": 2.61}, "level_above_valence_band_eV": {"HSE06": 1.22, "DD-r²SCAN": 1.31, "HISS": 1.56, "r²SCAN": 0.79}, "distance_between_the_minima_u½Å": {"HSE06": 1.85, "DD-r²SCAN": 1.77, "HISS": 1.89, "r²SCAN": 1.67}, "longest_move_of_an_atom_Å": {"HSE06": 0.24, "DD-r²SCAN": 0.23, "HISS": 0.25, "r²SCAN": 0.21}, "part_of_each_relaxation_energy_from_ions_beyond_the_cell_eV": 0.09, "states": [{"charge": 2, "net_spin_μB": 0, "structure_in_HSE06": "One Si lies on a 4-fold site of C, with 4 Si at 2.16 to 2.21 Å. A 4-fold site of C is empty, 2.91 Å from the Si.", "relaxation_energy_eV": {"HSE06": 0.56, "DD-r²SCAN": 0.54, "HISS": 0.64, "r²SCAN": 0.46}, "phonon_energy_meV": {"HSE06": 34, "DD-r²SCAN": 35, "HISS": 36, "r²SCAN": 34}, "Huang_Rhys_factor": {"HSE06": 14.0, "DD-r²SCAN": 14.0, "HISS": 16.0, "r²SCAN": 12.0}}, {"charge": 1, "net_spin_μB": 1, "structure_in_HSE06": "One Si lies on a 4-fold site of C, with 4 Si at 2.16 to 2.21 Å. A 4-fold site of C is empty, 2.86 Å from the Si. Of the host's other atoms, these have drawn together: Si–Si from 3.08 to 2.55 Å.", "relaxation_energy_eV": {"HSE06": 0.53, "DD-r²SCAN": 0.54, "HISS": 0.57, "r²SCAN": 0.49}, "phonon_energy_meV": {"HSE06": 35, "DD-r²SCAN": 36, "HISS": 36, "r²SCAN": 35}, "Huang_Rhys_factor": {"HSE06": 14.0, "DD-r²SCAN": 13.0, "HISS": 14.0, "r²SCAN": 12.0}}], "electron_capture": {"reaction": "Si_C–v_C(+2) + e⁻ → Si_C–v_C(+1)", "centre": "attractive", "energy_released_eV": {"HSE06": 1.92, "DD-r²SCAN": 2.2, "HISS": 2.12, "r²SCAN": 1.82}, "barrier_rests_on_an_extended_curve_in": "HSE06, DD-r²SCAN and r²SCAN", "barrier_on_the_curves_eV": {"HSE06": "1.1 to 1.7, by where the extension begins", "DD-r²SCAN": "1.5 to 2.3, by where the extension begins", "HISS": "not found, as too few points count"}, "Marcus's_barrier_eV": {"HSE06": 0.87, "DD-r²SCAN": 1.26, "HISS": 0.94, "r²SCAN": 0.95}, "emitted_light_eV": {"HSE06": 1.39, "DD-r²SCAN": 1.65, "HISS": 1.54, "r²SCAN": 1.33}, "its_width_at_0_K_eV": {"HSE06": 0.36, "DD-r²SCAN": 0.37, "HISS": 0.36, "r²SCAN": 0.36}, "absorbed_light_that_frees_the_carrier_eV": {"HSE06": 2.48, "DD-r²SCAN": 2.74, "HISS": 2.76, "r²SCAN": 2.28}, "doubts_on_the_cross_section": "An attractive centre often captures much faster through its hydrogen-like states.", "direct_multiphonon_cross_section_at_300_K_cm²": {"r²SCAN": 1.7e-20}, "in_HSE06": {"coupling_eV_per_u½Å": 0.055, "coupling_taken_at": "Si_C–v_C(+1)", "Sommerfeld_factor_at_300_K": 19.0}}, "hole_capture": {"reaction": "Si_C–v_C(+1) + h⁺ → Si_C–v_C(+2)", "centre": "repulsive", "energy_released_eV": {"HSE06": 1.22, "DD-r²SCAN": 1.31, "HISS": 1.56, "r²SCAN": 0.79}, "barrier_on_the_curves_eV": {"r²SCAN": 0.08}, "Marcus's_barrier_eV": {"HSE06": 0.21, "DD-r²SCAN": 0.27, "HISS": 0.37, "r²SCAN": 0.05}, "emitted_light_eV": {"HSE06": 0.66, "DD-r²SCAN": 0.76, "HISS": 0.92, "r²SCAN": 0.33}, "its_width_at_0_K_eV": {"HSE06": 0.37, "DD-r²SCAN": 0.37, "HISS": 0.41}, "absorbed_light_that_frees_the_carrier_eV": {"HSE06": 1.75, "DD-r²SCAN": 1.85, "HISS": 2.14, "r²SCAN": 1.27}, "direct_multiphonon_cross_section_at_300_K_cm²": {"HSE06": 4e-19, "DD-r²SCAN": 8.6e-20, "HISS": 2.5e-20, "r²SCAN": 9.6e-18}, "its_range_among_the_hybrids_in_decades": 1.2, "in_HSE06": {"coupling_eV_per_u½Å": 0.035, "coupling_taken_at": "Si_C–v_C(+2)", "Sommerfeld_factor_at_300_K": 0.0028, "coefficient_at_300_K_cm³_per_s": 3.6e-12, "cross_section_cm²": {"150 K": 3.2e-20, "450 K": 1.8e-18}, "its_activation_energy_near_300_K_eV": 0.1}}, "agreement_between_methods": {"the_level_lies": {"in the gap's lower half": "HSE06, DD-r²SCAN, HISS and r²SCAN"}, "the_electron's_capture_is": {"inverted": "HSE06, DD-r²SCAN, HISS and r²SCAN"}, "the_hole's_capture_is": {"inverted": "HSE06, DD-r²SCAN, HISS and r²SCAN"}, "range_of_λ_among_the_hybrids_as_percent_of_its_mean": 12}, "atoms_in_HSE06": {"orbital_that_takes_the_carrier": "By Löwdin's projections at x = 0.5 and one k-point, which can make like atoms differ, it has 24% on Si4 (mostly p), 17% on Si8 (mostly p) and 8% on Si2 (mostly p), and 5% on the half of the atoms that is furthest from the defect.", "bonds_and_near_distances_that_change_most_Å_from_+2_to_+1": ["Si8–Si4 3.605 → 3.203", "Si8–Si3 3.463 → 3.293", "Si8–Si2 3.338 → 3.201", "Si3–Si2 2.646 → 2.553", "Si4–C5 1.828 → 1.892", "C4–Si8 1.812 → 1.873", "Si9–C2 1.932 → 1.898", "Si3–C1 1.891 → 1.924", "Si10–C3 1.937 → 1.906"], "shortest_distances_between_a_vacancy's_neighbours_Å": ["Si–Si 2.65 → 2.55 (3.08 in the perfect crystal)", "Si–Si 3.23 → 3.17 (3.08 in the perfect crystal)", "Si–Si 3.34 → 3.20 (3.08 in the perfect crystal)", "Si–Si 3.37 → 3.26 (3.08 in the perfect crystal)", "Si–Si 3.46 → 3.29 (3.08 in the perfect crystal)", "Si–Si 3.60 → 3.20 (3.08 in the perfect crystal)"], "columns": "atom | place at x = 0, in Å from the defect's middle | move to x = 1, in Å | moments at x = 0 and 1, in μB", "nearest_atoms": ["Si1 | 0.73 1.26 -0.01 | -0.04 -0.03 0.01 | 0.00 0.02", "Si2 | -1.05 0.21 0.73 | -0.07 0.00 0.03 | 0.00 0.12", "Si3 | -2.33 -2.10 0.70 | 0.01 0.06 0.01 | 0.00 0.07", "Si4 | 1.03 -2.26 0.74 | -0.10 0.06 -0.13 | 0.00 0.17", "Si5 | 0.81 1.42 -2.16 | 0.01 -0.02 0.01 | 0.00 0.00", "Si6 | 2.57 0.41 0.74 | -0.01 -0.01 -0.02 | 0.00 0.01", "Si7 | 0.78 3.34 0.72 | -0.01 -0.02 0.00 | 0.00 0.00", "Si8 | -0.72 -1.25 -2.25 | 0.07 -0.04 0.22 | 0.00 0.17", "C1 | -2.23 -3.86 0.01 | 0.01 0.03 0.01 | 0.00 0.00", "C2 | 0.81 -3.92 0.00 | 0.02 -0.02 -0.01 | 0.00 0.03", "C3 | -0.72 -3.05 -2.50 | 0.01 -0.02 -0.01 | 0.00 0.03", "C4 | -2.28 -0.37 -2.51 | 0.05 -0.03 0.05 | 0.00 0.00", "C5 | 0.82 -2.15 2.55 | -0.02 0.01 -0.06 | 0.00 0.01", "Si9 | 2.38 -4.84 0.65 | -0.01 0.01 -0.01 | 0.00 0.01", "Si10 | -0.72 -3.06 -4.44 | 0.01 0.01 0.02 | 0.00 0.01"]}, "curves_in_HSE06": {"columns": "x | Q in u½Å | the cell's energy in eV above its own minimum, of Si_C–v_C(+2) | of Si_C–v_C(+1). Brackets mark a point that the curve leaves out, as one charge's electrons are changing their state there or before it, and a dash one that wasn't obtained.", "points": ["-2.29 | -4.23 | 2.607 | –", "-1.69 | -3.11 | 1.402 | (2.581)", "-1.11 | -2.04 | 0.601 | (1.668)", "-0.54 | -0.99 | 0.142 | 0.964", "0.00 | 0.00 | 0.000 | 0.445", "0.25 | 0.46 | 0.030 | 0.258", "0.50 | 0.92 | 0.119 | 0.117", "0.75 | 1.38 | 0.266 | 0.030", "1.00 | 1.85 | 0.467 | 0.000", "1.54 | 2.84 | 1.063 | 0.145", "2.10 | 3.87 | 1.857 | 0.597", "2.69 | 4.96 | (2.870) | 1.395", "3.31 | 6.10 | – | 2.718"]}, "host_crystal": {"primitive_cell_Å": ["3.0779 0.0000 0.0000", "-1.5390 2.6655 0.0000", "0.0000 0.0000 10.0772"], "supercell_matrix": [[0, 4, 0], [2, -1, -1], [-5, -2, 0]], "nearest_image_Å": 12.3, "means_over_directions_in_r²SCAN": {"optical_permittivity": 6.64, "static_permittivity": 10.0, "mean_longitudinal_optical_phonon_meV": 121}, "masses_of_one_band_and_valley_in_HSE06": {"electron": {"density_of_states": 0.35, "harmonic_mean": 0.34}, "hole": {"density_of_states": 1.6, "harmonic_mean": 0.68}}}, "run_times": ["HSE06 relaxation and search for lower electronic states in our DFT code, 3 runs (159 atoms): 20 to 23 s each on one H100.", "HSE06 in our DFT code: both charges' relaxations, the points of both curves, and the searches for lower electronic states (159 atoms): 147 s on one H100.", "HSE06 relaxation of the perfect supercell, and band edges in the primitive cell, in our DFT code (160 atoms): 12 s on one H200.", "HSE06 electron–phonon couplings with the band edges in our DFT code (159 atoms): 101 s on one H100.", "DD-r²SCAN in our DFT code: both charges' relaxations, the points of both curves, and the searches for lower electronic states (159 atoms): 180 s on one H100.", "DD-r²SCAN relaxation of the perfect supercell, and band edges in the primitive cell, in our DFT code (160 atoms): 15 s on one H100.", "HISS in our DFT code: both charges' relaxations, the points of both curves, and the searches for lower electronic states (159 atoms): 188 s on one H100.", "HISS relaxation of the perfect supercell, and band edges in the primitive cell, in our DFT code (160 atoms): 33 s on one H200.", "r²SCAN in our DFT code: both charges' relaxations, the points of both curves, and the searches for lower electronic states (159 atoms): 734 s on 32 vCPUs (AMD EPYC 9755).", "r²SCAN relaxation of the perfect supercell, and band edges in the primitive cell, in our DFT code (160 atoms): 17 s on 32 vCPUs (AMD EPYC)."]}